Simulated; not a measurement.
{"formula": "HfZr5Ti2", "space_group": "Immm", "property": "electric field gradients and quadrupole couplings", "method": {"name": "r²SCAN", "program": "dft", "known_error": "In our tests on 74 crystals, 83 quadrupole couplings of various elements lay typically 10% from the measured ones, and within 25% four times in five, though small ones can be far off."}, "notes": ["The gradients are for atoms at rest. Vzz is the tensor's principal value of largest size. A coupling is the size of eQVzz/h, for the isotope's tabulated quadrupole moment Q (Stone, IAEA, INDC(NDS)-0833, 2021). A site's number counts its element's sites in the structure's order.", "Spin–orbit coupling is left out, which can move the gradients at and beside Hf. In our tests it moved some heavy elements' by next to nothing, and Bi's in Bi₂Se₃ by over half."], "caution": "Some of these results are doubtful; see the notes after them.", "values": {"sites": {"Hf": {"Vzz_1e21_V_per_m2": -3.82, "asymmetry": 0.29, "isotope": "177Hf", "quadrupole_coupling_size_MHz": 312, "highest_NQR_line_MHz": 66.2}, "Zr1": {"Vzz_1e21_V_per_m2": 4.12, "asymmetry": 0.33, "isotope": "91Zr", "quadrupole_coupling_size_MHz": 17.6, "highest_NQR_line_MHz": 5.16}, "Zr2": {"Vzz_1e21_V_per_m2": 5.78, "asymmetry": 0.29, "isotope": "91Zr", "quadrupole_coupling_size_MHz": 24.6, "highest_NQR_line_MHz": 7.26}, "Ti": {"Vzz_1e21_V_per_m2": -1.14, "asymmetry": 0.33, "Vzz_axis": "along c (towards a neighbouring Zr)", "isotope": "49Ti", "quadrupole_coupling_size_MHz": 6.83, "highest_NQR_line_MHz": 1.45}}}, "structure": {"cell": {"a": 3.106, "b": 9.695, "c": 11.578}, "sites": [["Hf", "2a", 0, 0, 0], ["Zr", "2d", 0.5, 0, 0.5], ["Zr", "8l", 0, 0.2391, 0.3698], ["Ti", "4j", 0.5, 0, 0.2423]], "relaxed_in": "r²SCAN", "starting_structure": "a calculated one from the Alexandria database"}, "ground_state": {"method": "r²SCAN", "program": "dft", "energy_above_hull_meV_per_atom": 76, "magnetic_order": "none"}, "notes_on_the_results": {"notes": ["At Hf, Zr1 and Zr2, a coarser mesh of k-points may change the gradient by up to a quarter, or by 0.04 × 10²¹ V/m² where it is small."]}, "run_times": {"this_property": ["r²SCAN single point with electric field gradients, 2 runs (8 atoms): 14 s (1,029 k-points) and 20 s (2,160 k-points) on 16 vCPUs (AMD EPYC)."]}}